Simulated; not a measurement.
{"material": "amorphous SiO₂/largely crystalline HfO₂ with an oxide layer of 75% Mo and 25% Tc", "family": "dipole layers between amorphous silica and largely crystalline hafnia", "design": {"dopant": "Tc", "codopant": "Mo", "share": 75}, "added_cations_1e14_per_cm2": {"Mo": 5.44, "Tc": 1.81}, "method": "Learned potentials made this structure. NEP89 quenched the two films, and PET-MAD relaxed them, and then, with every mass set to 25 u, melted the middle of the stack at 5000 K, held it at 3200 K for 4.5 ps, cooled it to 1400 K in 9 ps and then to 100 K, and relaxed it. r²SCAN at 500 eV (PAW, Γ point, dipole correction) then relaxed it for up to 12 steps, towards 0.12 eV/Å. Atoms tagged 0 stayed where the potentials put them, and those tagged 2 moved as one body. The undoped stacks' and crystalline oxides' values were calculated beforehand in the DFT code, with the same PAW files. A threshold shift is the vacuum step of a blank, which is the same stack with a layer of HfO₂, less this stack's. In trials with Tc alone, no chain of bonds joined the silica to the hafnia in 8 of 11 cells. The shift of such a cell is that of two separate faces with the oxide between them, and not of a bonded gate stack.", "check_against_measurements": "This method missed its check: for six elements, differences between mean shifts were 0.32 V off, where 0.25 was allowed and predicting no change gives 0.44. That supports a large change's direction, and not its size. The other quantities are unchecked. No measured shift was compared for Mo. No measured shift was compared for Tc.", "limits": "There is no silicon channel, gate metal or fixed charge, and the layer was put at the interface by hand. The potentials have no explicit long-range electrostatics. PET-MAD's energies favour large dipoles more than r²SCAN's do, so it probably exaggerates differences between layers. The slab's free faces can set its gap. The melt's height is fixed by an assumed volume for each oxide, which the added thickness mostly repeats.", "note": "This is one small glass. Its step scatters from glass to glass by 0.6 to 1.2 V, depending on the layer, so only the mean of many is a prediction. A state's shares are as the DFT code divides it among the atoms, and another division would give other shares.", "zero_of_the_shifts": "The blank only adds HfO₂ to HfO₂, which should shift nothing, yet its vacuum step lies 0.26 ± 0.05 V from that of the stack with no layer, for an unknown cause. So the zero of these shifts is unsure by about that much, and those from the blank were mostly more negative than the measured ones.", "left_out_of_the_mean_because": "the gap was under 0.2 eV", "r2SCAN": {"vacuum_step_hafnia_less_silica_eV": 0.164, "slab_gap_eV": 0.015, "highest_filled_state_shares": {"Si": 0.0, "O": 0.36, "Hf": 0.04, "Tc": 0.6, "Mo": 0.0}, "lowest_empty_state_shares": {"Si": 0.03, "O": 0.36, "Hf": 0.0, "Tc": 0.0, "Mo": 0.62}, "threshold_shift_V": -1.644, "largest_force_left_eV_per_angstrom": 0.208, "dopants": {"Mo": {"effective_coordination_number": 3.95, "oxygen_bond_angstrom": 1.789, "share_of_its_oxygens_on_Si": 0.36, "share_of_its_oxygens_on_Hf": 0.4}, "Tc": {"effective_coordination_number": 4.44, "oxygen_bond_angstrom": 1.795, "share_of_its_oxygens_on_Si": 0.0, "share_of_its_oxygens_on_Hf": 0.7}}, "Si_O_Si_bridges": 43, "oxygens_on_one_Si": 10, "O_O_bonds": 1}, "structure_from_the_learned_potentials": {"cell_angstrom": [10.5, 10.5, 31.0], "elements": "Si O Si O O O O O O Si O O Si O O O Si O O O Si O O O Si O O O O O Si O Si Si Si Si Si Si O O O O O Si Si O O O Si O O Si O Si Si O O Si O Si O O O O Si O O O O O Si O O Hf O O O O O O O O Hf Hf O Hf O O Hf O O O O O O O O O Hf Hf Hf Hf Hf Hf Hf O Hf O O O O O Hf Hf Hf Hf O O O Hf O O O Hf O O O Hf O O O O O Hf Hf O O O O Hf O Hf O O Tc O O O O O Mo O O O O O O O O O O O O Mo O O O O O O Tc Mo Mo Mo O Mo O", "tags": "001010011000010001111111000001010000111000110110110101100110010001101110211221221112112121212112221212111221111211212211222211222212122112121221111111111111111111111111111111111", "positions_angstrom": [[4.132, 8.754, 5.843], [2.688, 8.373, 5.141], [0.812, 8.264, 12.794], [7.721, 10.191, 6.204], [2.867, 8.797, 18.912], [3.812, 10.216, 6.45], [1.936, 1.716, 5.961], [6.0, 9.549, 9.551], [3.142, 0.127, 10.35], [5.612, 3.394, 6.554], [0.353, 2.418, 8.051], [10.269, 0.332, 6.557], [8.254, 7.881, 8.378], [9.194, 2.622, 10.233], [8.756, 3.938, 7.813], [3.432, 5.638, 8.261], [9.342, 2.672, 8.644], [2.609, 2.664, 10.64], [1.891, 8.987, 11.87], [3.096, 3.209, 20.125], [3.123, 9.164, 10.916], [4.521, 4.365, 10.745], [7.558, 9.187, 11.876], [1.282, 6.242, 9.71], [0.407, 1.832, 6.512], [3.043, 1.366, 8.23], [9.001, 9.326, 8.361], [4.945, 4.82, 6.131], [0.233, 7.231, 5.462], [0.302, 6.919, 12.078], [9.237, 6.753, 5.901], [3.28, 7.974, 9.829], [8.638, 3.799, 6.186], [2.546, 6.866, 8.886], [3.883, 5.871, 6.706], [1.753, 7.31, 5.988], [0.909, 5.718, 11.19], [3.523, 3.975, 14.66], [3.459, 3.338, 13.136], [9.83, 2.774, 5.685], [2.514, 5.866, 5.811], [5.71, 3.415, 8.159], [8.289, 0.582, 13.476], [8.543, 9.548, 13.162], [7.04, 8.724, 5.985], [7.657, 6.049, 12.245], [8.434, 3.183, 12.826], [8.46, 1.379, 8.166], [5.566, 3.567, 9.766], [10.469, 2.05, 12.57], [4.424, 7.41, 6.731], [7.147, 5.995, 10.683], [5.634, 8.903, 5.18], [3.229, 3.833, 11.612], [9.193, 1.941, 13.648], [9.16, 6.843, 7.524], [8.917, 5.226, 5.473], [3.478, 1.577, 9.776], [8.029, 7.105, 9.815], [3.354, 1.25, 6.662], [6.888, 8.104, 7.506], [10.264, 4.597, 11.291], [7.098, 3.296, 5.889], [4.581, 2.198, 6.15], [8.854, 0.055, 7.316], [5.058, 2.007, 10.054], [2.266, 5.116, 11.787], [1.863, 7.658, 7.608], [6.922, 4.488, 10.146], [4.871, 6.0, 16.853], [9.634, 3.174, 11.676], [8.114, 7.74, 5.238], [9.205, 1.533, 25.805], [3.96, 7.098, 18.34], [5.77, 3.206, 20.128], [6.396, 1.53, 25.855], [9.206, 5.035, 25.802], [0.856, 10.203, 20.508], [1.466, 3.282, 24.043], [3.961, 8.531, 25.806], [8.06, 1.56, 22.161], [7.608, 1.641, 17.98], [9.113, 6.948, 21.723], [10.5, 10.28, 25.432], [2.67, 3.258, 15.841], [2.756, 2.913, 17.828], [3.956, 1.538, 25.801], [2.829, 4.94, 22.024], [7.833, 1.532, 24.332], [5.312, 8.566, 21.517], [3.997, 6.781, 23.846], [5.467, 5.068, 21.884], [9.211, 8.533, 25.806], [3.379, 0.335, 20.121], [8.3, 5.002, 22.196], [3.953, 5.035, 25.806], [6.395, 5.031, 25.856], [3.99, 3.288, 23.846], [7.078, 1.599, 20.196], [5.25, 6.782, 25.432], [1.458, 8.274, 20.529], [2.584, 5.033, 24.33], [9.355, 3.145, 21.787], [6.888, 5.044, 20.274], [4.403, 6.826, 21.629], [6.716, 3.282, 24.042], [0.002, 6.782, 25.427], [0.122, 1.531, 22.061], [2.879, 6.689, 20.162], [9.561, 1.988, 15.2], [0.53, 6.212, 20.85], [9.242, 3.281, 23.848], [4.454, 3.164, 21.662], [1.603, 1.561, 20.608], [7.832, 5.032, 24.332], [4.337, 10.242, 21.829], [9.245, 10.28, 23.848], [1.146, 5.032, 25.853], [8.086, 8.579, 22.283], [9.541, 10.249, 21.719], [1.145, 1.531, 25.859], [6.402, 8.533, 25.857], [6.719, 10.281, 24.04], [5.245, 3.282, 25.43], [9.747, 10.356, 17.198], [5.083, 4.092, 15.01], [6.721, 6.783, 24.045], [5.253, 10.28, 25.43], [1.469, 10.282, 24.044], [3.995, 10.279, 23.849], [0.022, 8.429, 21.925], [9.245, 6.783, 23.846], [8.027, 8.242, 17.52], [2.588, 8.533, 24.332], [2.582, 1.532, 24.332], [2.94, 1.576, 22.239], [8.081, 6.597, 20.132], [1.472, 6.784, 24.038], [8.22, 3.372, 20.18], [10.496, 3.281, 25.432], [9.659, 3.499, 17.68], [7.837, 8.532, 24.333], [1.152, 8.53, 25.855], [2.813, 8.53, 22.11], [1.833, 4.927, 20.412], [10.085, 9.302, 12.87], [1.511, 7.911, 14.19], [5.535, 7.311, 13.623], [2.294, 6.779, 17.009], [8.168, 10.171, 20.171], [5.87, 4.513, 16.8], [5.747, 6.888, 10.68], [8.068, 8.422, 14.247], [5.714, 0.26, 19.181], [4.836, 3.377, 17.637], [4.515, 9.121, 11.836], [1.38, 1.871, 18.616], [3.635, 0.948, 17.385], [4.894, 8.757, 17.6], [7.179, 5.905, 15.308], [10.467, 8.17, 18.957], [5.271, 6.399, 19.699], [6.961, 4.897, 18.131], [8.637, 2.478, 16.834], [2.857, 5.518, 14.592], [0.313, 5.332, 15.474], [5.529, 1.339, 21.738], [7.397, 3.468, 15.991], [0.616, 3.577, 20.792], [9.054, 0.834, 19.902], [9.643, 8.679, 17.489], [6.046, 8.686, 10.974], [7.126, 6.842, 13.897], [1.536, 6.484, 15.443], [2.013, 4.783, 18.645], [4.2, 10.208, 18.484], [10.418, 7.824, 16.182]]}, "structure_after_r2SCAN": {"cell_angstrom": [10.5, 10.5, 31.0], "elements": "Si O Si O O O O O O Si O O Si O O O Si O O O Si O O O Si O O O O O Si O Si Si Si Si Si Si O O O O O Si Si O O O Si O O Si O Si Si O O Si O Si O O O O Si O O O O O Si O O Hf O O O O O O O O Hf Hf O Hf O O Hf O O O O O O O O O Hf Hf Hf Hf Hf Hf Hf O Hf O O O O O Hf Hf Hf Hf O O O Hf O O O Hf O O O Hf O O O O O Hf Hf O O O O Hf O Hf O O Tc O O O O O Mo O O O O O O O O O O O O Mo O O O O O O Tc Mo Mo Mo O Mo O", "tags": "001010011000010001111111000001010000111000110110110101100110010001101110211221221112112121212112221212111221111211212211222211222212122112121221111111111111111111111111111111111", "positions_angstrom": [[4.132, 8.754, 5.843], [2.688, 8.373, 5.141], [1.02, 8.209, 12.755], [7.721, 10.191, 6.204], [3.586, 8.742, 18.775], [3.812, 10.216, 6.45], [1.936, 1.716, 5.961], [6.12, 9.555, 9.69], [3.348, 0.055, 10.309], [5.612, 3.394, 6.554], [0.353, 2.418, 8.051], [10.269, 0.332, 6.557], [8.254, 7.881, 8.378], [9.166, 2.626, 10.217], [8.756, 3.938, 7.813], [3.432, 5.638, 8.261], [9.342, 2.672, 8.644], [2.708, 2.586, 10.665], [1.882, 8.914, 11.616], [3.78, 3.124, 19.927], [3.261, 9.088, 10.87], [4.556, 4.354, 10.674], [7.737, 9.014, 12.027], [1.338, 6.254, 9.778], [0.407, 1.832, 6.512], [3.043, 1.366, 8.23], [9.001, 9.326, 8.361], [4.945, 4.82, 6.131], [0.233, 7.231, 5.462], [0.416, 6.817, 12.191], [9.237, 6.753, 5.901], [3.41, 7.939, 9.732], [8.638, 3.799, 6.186], [2.546, 6.866, 8.886], [3.883, 5.871, 6.706], [1.753, 7.31, 5.988], [1.002, 5.651, 11.245], [4.011, 3.906, 14.597], [3.765, 3.286, 13.081], [9.83, 2.774, 5.685], [2.514, 5.866, 5.811], [5.71, 3.415, 8.159], [8.492, 0.484, 13.538], [8.738, 9.435, 13.265], [7.04, 8.724, 5.985], [7.936, 5.942, 12.19], [8.655, 3.09, 12.876], [8.46, 1.379, 8.166], [5.628, 3.55, 9.763], [10.611, 1.898, 12.373], [4.424, 7.41, 6.731], [7.22, 5.95, 10.719], [5.634, 8.903, 5.18], [3.347, 3.77, 11.61], [9.463, 1.81, 13.593], [9.16, 6.843, 7.524], [8.917, 5.226, 5.473], [3.577, 1.528, 9.772], [8.014, 7.111, 9.802], [3.354, 1.25, 6.662], [6.888, 8.104, 7.506], [10.381, 4.51, 11.238], [7.098, 3.296, 5.889], [4.581, 2.198, 6.15], [8.854, 0.055, 7.316], [5.15, 1.984, 10.034], [2.345, 5.012, 11.829], [1.863, 7.658, 7.608], [6.982, 4.453, 10.144], [5.485, 5.842, 16.733], [9.745, 3.093, 11.642], [8.114, 7.74, 5.238], [9.909, 1.459, 25.653], [4.73, 7.041, 18.167], [6.433, 3.122, 19.989], [7.1, 1.457, 25.703], [9.91, 4.962, 25.651], [1.521, 10.14, 20.404], [2.17, 3.208, 23.892], [4.666, 8.458, 25.654], [8.75, 1.469, 22.026], [8.005, 1.478, 17.966], [9.786, 6.881, 21.565], [11.204, 10.206, 25.28], [3.193, 3.182, 15.781], [3.387, 2.787, 17.747], [4.66, 1.464, 25.649], [3.465, 4.884, 21.856], [8.538, 1.459, 24.18], [5.995, 8.459, 21.458], [4.701, 6.707, 23.694], [6.143, 5.0, 21.721], [9.916, 8.46, 25.654], [4.001, 0.255, 20.016], [8.987, 4.936, 22.043], [4.657, 4.962, 25.655], [7.099, 4.957, 25.704], [4.695, 3.215, 23.694], [7.735, 1.515, 20.121], [5.954, 6.708, 25.28], [2.172, 8.245, 20.406], [3.289, 4.959, 24.178], [10.032, 3.069, 21.645], [7.58, 4.962, 20.115], [5.066, 6.742, 21.478], [7.42, 3.209, 23.89], [0.707, 6.708, 25.276], [0.796, 1.46, 21.948], [3.584, 6.619, 19.953], [10.069, 1.859, 15.048], [1.218, 6.208, 20.625], [9.946, 3.207, 23.696], [5.106, 3.117, 21.507], [2.268, 1.495, 20.509], [8.537, 4.959, 24.18], [5.072, 10.186, 21.667], [9.949, 10.207, 23.696], [1.851, 4.959, 25.701], [8.777, 8.513, 22.112], [10.221, 10.176, 21.577], [1.85, 1.457, 25.707], [7.106, 8.46, 25.706], [7.424, 10.207, 23.888], [5.95, 3.209, 25.278], [10.098, 10.585, 17.054], [5.586, 3.975, 14.856], [7.425, 6.71, 23.893], [5.957, 10.207, 25.278], [2.174, 10.209, 23.892], [4.7, 10.205, 23.697], [0.708, 8.344, 21.764], [9.95, 6.71, 23.694], [8.674, 8.209, 17.399], [3.293, 8.46, 24.18], [3.286, 1.459, 24.181], [3.628, 1.531, 22.092], [8.803, 6.491, 19.944], [2.176, 6.71, 23.886], [8.884, 3.29, 20.052], [11.2, 3.207, 25.28], [10.147, 3.18, 17.59], [8.542, 8.459, 24.181], [1.857, 8.457, 25.703], [3.498, 8.445, 21.947], [2.469, 4.893, 20.214], [10.298, 9.22, 12.992], [1.988, 7.876, 13.988], [5.885, 7.024, 13.825], [2.94, 6.899, 16.871], [8.922, 10.12, 19.948], [6.512, 4.317, 16.635], [5.828, 6.781, 10.898], [8.343, 8.301, 14.374], [6.337, 0.012, 19.361], [5.469, 3.231, 17.499], [4.554, 8.969, 11.882], [2.0, 1.754, 18.506], [4.359, 0.883, 17.324], [5.625, 8.718, 17.46], [7.782, 5.618, 15.193], [11.099, 8.348, 18.76], [5.998, 6.367, 19.543], [7.586, 4.757, 17.963], [9.165, 2.1, 16.793], [3.364, 5.462, 14.536], [0.831, 5.527, 15.564], [6.201, 1.32, 21.679], [7.909, 3.105, 15.901], [1.305, 3.519, 20.684], [9.753, 0.826, 19.767], [10.208, 8.864, 17.367], [6.183, 8.623, 11.08], [7.521, 6.679, 13.9], [2.14, 6.548, 15.348], [2.518, 4.667, 18.47], [4.894, 10.114, 18.408], [11.063, 8.156, 16.05]]}, "run_times": ["melt and quench of 2 cells with the learned potential PET-MAD, 64 runs (177 atoms): 2,484 to 8,202 s each on 4 vCPUs (AMD EPYC, Intel Xeon).", "r²SCAN relaxation, 128 runs (177 atoms): 149 to 1,150 s each on 16 vCPUs (AMD EPYC, Intel Xeon).", "HSE06 single point, 4 runs (177 atoms): 838 to 1,922 s each on 16 vCPUs (AMD EPYC, Intel Xeon)."]}